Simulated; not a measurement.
{"formula": "Pr3OsO7", "space_group": "Cmcm", "property": "magnetic ground state among collinear orders", "method": {"name": "r²SCAN", "program": "our DFT code", "known_error": "On insulators without a U in our tests, it told rightly whether a magnet has a net moment or is an antiferromagnet in 124 of 135, missed measured ordered moments by 0.4 μB on average, and gave an order to 9 of 22 that really have none. Its competing phases and elements may have used one too. Put on one zero, their energies agreed within 0.13 meV per atom in nine of ten, but about one magnetic run in fifty ended in another state."}, "notes": ["The moments are spins alone, and a site's is that within a sphere whose radius is about 0.4 of its atom's shortest bond. That holds only a third to three quarters of a 4d or 5d ion's spin.", "A label such as O3 counts that element's sites, in the structure's order.", "The values with spin–orbit coupling rest on a further run, with no atom moved and the spins started along c. All the others leave it out. That run, and the one without it on the same k-points, are VASP's in r²SCAN, since our DFT code can't add it with our PAW files that hold 4f electrons in the core. VASP's hold them there too.", "Pr is calculated as trivalent, with its 4f electrons held in the core, so their moment and levels are left out. Its PAW file is pslibrary's, regenerated with an added f projector that was set by agreement with VASP.", "Pr's filled 4f level can really lie above the anions' bands, and narrow the gap greatly.", "With spin–orbit coupling a gap in r²SCAN is usually too narrow, so it needn't be nearer the real one than the gap without.", "The ground state's values with spin–orbit coupling are our DFT code's without it, plus the changes that VASP finds in r²SCAN, since our DFT code can't add it with our PAW files that hold 4f electrons in the core.", "The magnetic orders were compared without spin–orbit coupling, which is strong on Os, and can change which is lowest."], "caution": "Some of these results are doubtful; see the notes after them.", "structure": {"cell": {"a": 11.078, "b": 7.501, "c": 7.592}, "sites": [["Pr", "4a", 0, 0, 0], ["Pr", "8g", 0.2229, 0.3078, 0.25], ["Os", "4b", 0, 0.5, 0], ["O", "4c", 0, 0.4271, 0.25], ["O", "8g", 0.1313, 0.0282, 0.25], ["O", "16h", 0.124, 0.3157, 0.5381]], "relaxed_in": "r²SCAN", "starting_structure": "a calculated one from the Materials Project"}, "values": {"magnetic_order_without_4f_moments": "antiferromagnetic", "kind_of_order_is_decided_in_this_method": true, "net_moment_without_4f_moments_μB_per_formula_unit": 0.0, "site_moments_without_4f_moments_μB": {"Os": [1.33, -1.33], "O3": [0.13, -0.13]}, "with_spin_orbit": {"sizes_of_spin_moments_without_4f_moments_μB": {"Os": 1.29}}, "without_it_on_the_same_k_points": {"sizes_of_spin_moments_without_4f_moments_μB": {"Os": 1.33}}, "list_of_orders": [{"order": "the ground state's order (spins opposed in all of the Os–Os pairs at 3.80 Å and half at 6.69 Å)", "energy_meV_per_magnetic_atom": -43}, {"order": "spins opposed in all of the Os–Os pairs at 3.80 Å and all at 6.69 Å", "energy_meV_per_magnetic_atom": -42}, {"order": "spins opposed in all of the Os–Os pairs at 3.80 Å and none at 6.69 Å", "energy_meV_per_magnetic_atom": -40}, {"order": "spins opposed in half of the Os–Os pairs at 3.80 Å and half at 6.69 Å", "energy_meV_per_magnetic_atom": -25}, {"order": "parallel spins", "energy_meV_per_magnetic_atom": 0}]}, "ground_state": {"method": "r²SCAN", "program": "our DFT code", "energy_above_hull_meV_per_atom": 0}, "notes_on_the_results": {"notes": ["By their coarse meshes of k-points, the list's energies can be several meV off.", "Spins are opposed in all of the Os–Os pairs at 3.80 Å. The spins form alternating (112) layers, 3.2 Å apart. The pairs that O bridges at over 140° are Os–O–Os at 3.80 Å (148°), all opposed.", "This is the lowest state found from ten collinear starts. The list's distances and energies, per Os, are from rougher runs with fewer k-points, on the structure relaxed from parallel spins. With the two compared states relaxed and with the full k-points, this state lies 53 meV per Os below parallel spins. The list leaves out further states, from −24 up.", "The ground state's band edges weren't searched for again with spin–orbit coupling, so its gap with that may be too wide.", "Without a U, the gap in r²SCAN of a compound with moments on an open d shell can be several times too narrow."]}}